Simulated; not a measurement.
{"formula": "Gd(NO3)(OH)2", "space_group": "P2_1", "property": "relaxed structure and ground state", "method": {"name": "revPBE+D3", "program": "dft", "in_general": "The crystal is relaxed with density functional theory in a plane-wave PAW code, using revPBE+D3, with spin. That is revPBE, a GGA functional, with the D3(BJ) correction for dispersion forces. DFT starts from a learned potential's guess (PET-MAD or PET-OMat) where that lies near the starting structure, and from the starting structure too where the guess goes far. A few collinear magnetic orders are tried wherever a moment survives, and the relaxation keeps the starting symmetry unless such an order lowers it. All this is at 0 K, for perfectly ordered crystals, without zero-point energy, spin–orbit coupling or a Hubbard U."}, "values": {"volume_Å3_per_atom": 10.22, "density_g_per_cm3": 4.57, "formation_energy_eV_per_atom": -1.464, "band_gap_eV": 3.35, "least_direct_gap_eV": 3.35, "magnetic_order": "antiferromagnetic", "net_spin_moment_μB_per_formula_unit": 0.0, "largest_atomic_spin_moment_μB": 6.84}, "structure": {"cell": {"a": 6.353, "b": 3.758, "c": 7.755, "beta": 96.59}, "sites": [["Gd", "2a", 0.2372, 0, 0.4079], ["N", "2a", 0.2796, 0.3681, 0.0703], ["H", "2a", 0.0944, 1.0014, 0.7579], ["H", "2a", 0.3347, 0.4802, 0.69], ["O", "2a", 0.0203, 0.0066, 0.641], ["O", "2a", 0.1547, 0.1081, 0.0825], ["O", "2a", 0.3103, 0.4991, 0.9302], ["O", "2a", 0.3757, 0.4895, 0.2142], ["O", "2a", 0.3767, 0.4926, 0.5734]], "relaxed_in": "revPBE+D3", "starting_structure": "a measured one from the Crystallography Open Database", "before_relaxation": {"space_group": "P2_1", "cell": {"a": 6.355, "b": 3.723, "c": 7.749, "beta": 96.92}, "sites": [["Gd", "2a", 0.2369, 0, 0.4086], ["N", "2a", 0.2769, 0.3697, 0.0728], ["H", "2a", 0.0838, 0.9987, 0.7533], ["H", "2a", 0.3261, 0.4976, 0.6797], ["O", "2a", 0.02, 0.0097, 0.6403], ["O", "2a", 0.1529, 0.1111, 0.0842], ["O", "2a", 0.3104, 0.5017, 0.9319], ["O", "2a", 0.371, 0.4787, 0.2138], ["O", "2a", 0.3785, 0.5037, 0.5749]]}}, "measured": ["Measured at an unlisted temperature: a = 6.355 Å, b = 3.723 Å, c = 7.749 Å and β = 96.92° (Song et al., Chemistry of Materials, 2017; COD 4002700). The relaxed volume is 1.1% larger. In the measured cell, the relaxed fractional coordinates put every atom but H within 0.06 Å of its measured place, and every H within 0.11 Å. A measured place of H is often rough, above all where it was found with X-rays, which hardly see H and put it too near the atom that it is bonded to."], "notes_on_the_results": {"notes": ["Relaxed Gd(NO₃)(OH)₂: space group P2_1, 18 atoms in the primitive cell, 10.22 Å³ per atom, 4.57 g/cm³", "Neighbours: Gd has 9 O at 2.37 to 2.65 Å. N has 3 O (1 at 1.23, 1 at 1.27 and 1 at 1.29 Å). H1 has 1 O at 0.97 Å, and faces 1 O at 2.53 Å (O–H···O 158°). H2 has 1 O at 0.97 Å, and faces 1 O at 1.89 Å (O–H···O 168°). O1 and O5 have 1 H at 0.97 Å and 3 Gd at 2.37 to 2.51 Å. O2 has 1 N at 1.27 Å and 1 Gd at 2.55 Å. O3 has 1 N at 1.23 Å. O4 has 1 N at 1.29 Å and 2 Gd at 2.59 and 2.65 Å. The shortest Gd–Gd distance is 3.76 Å.", "The strongest bonds, judged by their lengths, form layers, and the shortest contact between those is H–O at 1.89 Å. Between atoms other than H it is O–O at 2.85 Å.", "DFT ends in this structure both from the starting structure and from a learned potential's guess.", "Formation energy: −1.464 eV per atom, from hcp Gd (space group P6_3/mmc, antiferromagnetic in revPBE+D3, unlike the real metal), N₂ molecules, H₂ molecules and O₂ molecules.", "Magnetism: antiferromagnetic, with no net moment. Spins are opposed in all of the Gd–Gd pairs at 3.76 Å and in half at 3.95 Å. The spins form alternating (012) layers, 2.7 Å apart. The moments within atomic spheres, whose radii are about 0.4 of each atom's shortest bond and so grow with it, are Gd ±6.84 μB.", "This is the lowest state found from ten collinear starts. On the structure relaxed from parallel spins, rougher runs with fewer k-points give the states these energies in meV per Gd, by the share of Gd–Gd pairs that are opposed: this order (all at 3.76 Å, half at 3.95 Å, none at 6.35 Å and half at 6.95 Å), −1.3; all at 3.76 Å, half at 3.95 Å, all at 6.35 Å and half at 6.95 Å, −1.3; none at 3.76 Å, all at 3.95 Å, none at 6.35 Å and all at 6.95 Å, −0.9; none at 3.76 Å, all at 3.95 Å, none at 6.35 Å and none at 6.95 Å, −0.9; parallel, 0. With the full k-points, and relaxed only where that promised a gain, this state lies 1.3 meV per Gd below parallel spins. Relaxing this order promised next to no gain, so its structure is the one to which the parallel start relaxed. The list leaves out further states, from −0.7 up.", "Band gap (revPBE+D3): 3.35 eV, direct. That is in the zone of the magnetic cell, which is twice as large as the crystal's primitive cell and folds its bands."]}, "run_times": {"this_calculation": ["revPBE+D3 single point, 15 runs (spin-polarised): from 8 s (18 atoms, 36 k-points, light settings) to 16 s (36 atoms, 18 k-points, light settings) on 4 vCPUs (AMD EPYC), summing to 2.8 min.", "revPBE+D3 single point (36 atoms, 24 k-points, spin-polarised, light settings): 14 s on 16 vCPUs (Intel Xeon).", "revPBE+D3 relaxation, 5 runs (spin-polarised): from 12 s (18 atoms, 36 k-points, 6 steps) to 40 s (36 atoms, 108 k-points, 2 steps) on 16 vCPUs, summing to 97 s.", "revPBE+D3 single point with band energies, 2 runs (36 atoms, 108 k-points, spin-polarised): 56 s (bands at 39 k-points) and 82 s (bands at 111 k-points) on 16 vCPUs (Intel Xeon).", "s-dftd3, D3 dispersion energies at several volumes (18 atoms): 2 s on 4 vCPUs (AMD EPYC).", "Together these used 78 vCPU-minutes."]}}